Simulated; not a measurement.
{"material": "amorphous Pr₀.₆Ga₀.₄O₁.₅ on Si", "family": "amorphous insulators on silicon, germanium and other cubic channels", "design": {"channel": "Si", "host": "Pr", "guest": "Ga", "share": 0.4, "nitrogen": 0}, "what": "one periodic stack of amorphous Pr₀.₆Ga₀.₄O₁.₅ and Si(001), with two interfaces", "formula": "Ga18Pr28O85Si88", "method": "A stack is periodic, with two abrupt interfaces on Si(001), and has no native oxide, interlayer, hydrogen or fixed charge. The insulator has just enough extra anions to take the electrons of the faces' cut bonds. The insulator was melted and quenched between the faces by the learned potential PET-MAD, with every mass set to 25 u, under restraints that keep the channel whole, its back bonds free of anions, the anions apart and the film unpolarised. Then r²SCAN relaxed it for up to about eight steps at one k-point, with the channel's inner planes held, and lined up the two sides by the potentials at their atoms. The insulator's edges are medians over 6 cells of the glass alone, which PET-MAD quenched and r²SCAN relaxed. They are from PBE0 with 1/ε∞ of exact exchange, in one snapshot of PET-MAD's zero-point and 300 K vibrations. The channel's edges are HSE06's at r²SCAN's lattice, with the valence edge raised as spin–orbit coupling raises r²SCAN's. The code is our DFT code, but for the channel's lattice and spin–orbit shift and the glass's ε∞, which are VASP's.", "check_against_measurements": {"summary": "This method failed its check, against internal photoemission from one group on 12 channels and photoemission from seven groups on silicon. Between channels, a change in the insulator's conduction edge over the channel's valence edge was 0.68 eV off (root mean square), where 0.5 was allowed and predicting no change gives 0.70. A change of insulator was 0.69 eV off for electrons, against 0.64, and 0.87 for holes, against 0.92. Without silica, both were about twice as far off as predicting no change. Against internal photoemission, the conduction edges of insulators other than silica lay 0.5 eV too low on silicon, on average, and 0.5 eV too high on germanium. Barriers for holes were 0.7 eV too high on average, and Al₂O₃'s and HfO₂'s on silicon 0.9 to 2.3 eV too high. Nine of the alloy channels weren't compared, SiGe among them. The channel's gap, which the barrier for electrons subtracts, is unchecked, as are the density, the permittivity and the bonds.", "properties": {}}, "known_limit": "Where our DFT code holds a lanthanide's 4f shell in the core, it uses pslibrary's PAW files with an added f projector. That projector was set by agreement with VASP, so a repeat in VASP isn't wholly independent.", "caveats": ["The potential feels no long-range field, and it sets where the ions near the interface end up, and so the interface's dipole. Melting eight pairs again in r²SCAN moved their mean barriers by up to 0.7 eV, and the standard errors leave that out.", "A stack has a gap if r²SCAN gives it over 0.3 eV at its one k-point. The others are averaged in, and the mean is unsound if they are the majority.", "The learned potential treated Pr as La. DFT has Pr with its 4f shell in the core, so the edges leave out any 4f levels.", "By our own rule, a cell is partly crystallised if its cations' strongest Bragg peak is over half a perfect crystal's. Glassy ones have 0.15 to 0.4 of it, and some lie between.", "The hybrid's gaps of these glasses can miss those of real films by about 2 eV either way. Silica's is 9.9 eV against a measured 8.9 (Afanas'ev and Stesmans, 2000)."], "this_stack": {"electron_barrier_ev": 1.434, "hole_barrier_ev": 2.531, "r2scan_gap_at_one_k_point_ev": 1.227}, "mean_of_all_stacks": {"electron_barrier_ev": 1.51, "hole_barrier_ev": 2.455, "percent_with_a_gap": 60.0}, "partly_crystallised": false, "strongest_bragg_peak_of_the_cations": 0.411, "mean_atom_of_the_channel_faces": {"bonds_to_insulator_anions": 2.0, "bonds_to_insulator_cations": 0.0, "bonds_along_the_face": 0.0, "share_with_under_four_bonds": 0.0}, "largest_force_left_ev_angstrom": 0.06, "quench_ps": 13.8, "structure_from_learned_potential": {"lattice_angstrom": [[10.88, 0.0, 0.0], [0.0, 10.88, 0.0], [0.0, 0.0, 32.749]], "sites_fractional": [["Si", 0.9844, 0.9746, 0.4219], ["Si", 0.2776, 0.2587, 0.4199], ["Si", 0.9711, 0.4724, 0.4152], ["Si", 0.2565, 0.7705, 0.4134], ["Si", 0.4779, 0.9762, 0.4118], ["Si", 0.7538, 0.2669, 0.4138], ["Si", 0.4838, 0.4707, 0.4174], ["Si", 0.78, 0.7537, 0.4182], ["Si", 0.1268, 0.3654, 0.379], ["Si", 0.3774, 0.1266, 0.3728], ["Si", 0.1206, 0.8811, 0.3727], ["Si", 0.3706, 0.6174, 0.3781], ["Si", 0.6193, 0.3735, 0.3713], ["Si", 0.8734, 0.1181, 0.3793], ["Si", 0.6305, 0.8644, 0.3774], ["Si", 0.8767, 0.6186, 0.3723], ["Si", 0.9995, 0.2443, 0.3353], ["Si", 0.249, 0.0029, 0.3317], ["Si", 0.9997, 0.7497, 0.3319], ["Si", 0.2449, 0.4964, 0.3347], ["Si", 0.4995, 0.2479, 0.3305], ["Si", 0.7491, 0.9977, 0.3347], ["Si", 0.4983, 0.7438, 0.3348], ["Si", 0.7466, 0.4999, 0.3313], ["Si", 0.125, 0.125, 0.2907], ["Si", 0.375, 0.375, 0.2907], ["Si", 0.125, 0.625, 0.2907], ["Si", 0.375, 0.875, 0.2907], ["Si", 0.625, 0.125, 0.2907], ["Si", 0.875, 0.375, 0.2907], ["Si", 0.625, 0.625, 0.2907], ["Si", 0.875, 0.875, 0.2907], ["Si", 0.0, 0.0, 0.2492], ["Si", 0.25, 0.25, 0.2492], ["Si", 0.0, 0.5, 0.2492], ["Si", 0.25, 0.75, 0.2492], ["Si", 0.5, 0.0, 0.2492], ["Si", 0.75, 0.25, 0.2492], ["Si", 0.5, 0.5, 0.2492], ["Si", 0.75, 0.75, 0.2492], ["Si", 0.125, 0.375, 0.2076], ["Si", 0.375, 0.125, 0.2076], ["Si", 0.125, 0.875, 0.2076], ["Si", 0.375, 0.625, 0.2076], ["Si", 0.625, 0.375, 0.2076], ["Si", 0.875, 0.125, 0.2076], ["Si", 0.625, 0.875, 0.2076], ["Si", 0.875, 0.625, 0.2076], ["Si", 0.0, 0.25, 0.1661], ["Si", 0.25, 0.0, 0.1661], ["Si", 0.0, 0.75, 0.1661], ["Si", 0.25, 0.5, 0.1661], ["Si", 0.5, 0.25, 0.1661], ["Si", 0.75, 0.0, 0.1661], ["Si", 0.5, 0.75, 0.1661], ["Si", 0.75, 0.5, 0.1661], ["Si", 0.125, 0.125, 0.1246], ["Si", 0.375, 0.375, 0.1246], ["Si", 0.125, 0.625, 0.1246], ["Si", 0.375, 0.875, 0.1246], ["Si", 0.625, 0.125, 0.1246], ["Si", 0.875, 0.375, 0.1246], ["Si", 0.625, 0.625, 0.1246], ["Si", 0.875, 0.875, 0.1246], ["Si", 0.0074, 0.9957, 0.0829], ["Si", 0.2514, 0.2485, 0.083], ["Si", 0.0049, 0.5013, 0.0841], ["Si", 0.2526, 0.746, 0.0825], ["Si", 0.5032, 0.0003, 0.0818], ["Si", 0.7552, 0.2434, 0.0835], ["Si", 0.5059, 0.5, 0.0832], ["Si", 0.7488, 0.7511, 0.0821], ["Si", 0.1378, 0.3856, 0.0426], ["Si", 0.3749, 0.1243, 0.0406], ["Si", 0.1286, 0.868, 0.0399], ["Si", 0.3873, 0.6296, 0.0411], ["Si", 0.6347, 0.3728, 0.0434], ["Si", 0.8877, 0.1237, 0.0418], ["Si", 0.634, 0.883, 0.0381], ["Si", 0.8816, 0.6262, 0.0432], ["Si", 0.9996, 0.2711, 0.0049], ["Si", 0.2707, 0.9755, 0.9996], ["Si", 0.9833, 0.7625, 0.999], ["Si", 0.2905, 0.4834, 1.0], ["Si", 0.4914, 0.269, 0.0031], ["Si", 0.7888, 0.9868, 0.9974], ["Si", 0.4917, 0.7717, 0.9982], ["Si", 0.7856, 0.4753, 0.0045], ["O", 0.845, 0.7375, 0.6256], ["O", 0.889, 0.3026, 0.5179], ["O", 0.3889, 0.5895, 0.5768], ["O", 0.9938, 0.5325, 0.4595], ["O", 0.9042, 0.8575, 0.5468], ["O", 0.3662, 0.8766, 0.4224], ["Ga", 0.7926, 0.8575, 0.5892], ["O", 0.2326, 0.5438, 0.5144], ["O", 0.855, 0.8652, 0.8954], ["O", 0.1968, 0.2303, 0.654], ["Ga", 0.0557, 0.9265, 0.7798], ["O", 0.2021, 0.9311, 0.7543], ["O", 0.6344, 0.8054, 0.5759], ["O", 0.5514, 0.5109, 0.459], ["O", 0.4837, 0.4531, 0.6481], ["O", 0.2281, 0.0154, 0.9539], ["O", 0.1878, 0.7686, 0.4575], ["Pr", 0.4649, 0.0417, 0.9282], ["O", 0.7501, 0.9512, 0.8157], ["Ga", 0.7995, 0.0769, 0.659], ["O", 0.6241, 0.1322, 0.7819], ["O", 0.5292, 0.982, 0.8625], ["O", 0.1316, 0.9671, 0.6244], ["O", 0.7641, 0.9297, 0.6883], ["Pr", 0.7227, 0.6833, 0.9136], ["O", 0.8164, 0.2835, 0.7399], ["O", 0.7945, 0.1405, 0.8706], ["Ga", 0.1538, 0.1613, 0.9196], ["O", 0.8898, 0.4011, 0.8891], ["Pr", 0.8316, 0.7248, 0.6974], ["O", 0.4921, 0.2133, 0.523], ["Ga", 0.1281, 0.5827, 0.7163], ["O", 0.6209, 0.4983, 0.8887], ["O", 0.7629, 0.0482, 0.9524], ["Pr", 0.0854, 0.2598, 0.7206], ["Pr", 0.5864, 0.5979, 0.603], ["O", 0.2267, 0.4501, 0.7049], ["O", 0.957, 0.1325, 0.6693], ["O", 0.1085, 0.6157, 0.8763], ["O", 0.3899, 0.883, 0.9866], ["Pr", 0.4156, 0.2134, 0.6773], ["O", 0.3249, 0.177, 0.9074], ["Pr", 0.1185, 0.8237, 0.8996], ["O", 0.5541, 0.2109, 0.9628], ["O", 0.4642, 0.1137, 0.6157], ["O", 0.0341, 0.1864, 0.5769], ["Pr", 0.2615, 0.9763, 0.485], ["O", 0.6635, 0.1529, 0.6874], ["Ga", 0.3397, 0.7071, 0.7694], ["Ga", 0.3953, 0.1685, 0.5686], ["Ga", 0.3042, 0.6814, 0.5372], ["O", 0.0936, 0.4914, 0.6013], ["O", 0.8892, 0.856, 0.4296], ["Ga", 0.6506, 0.2449, 0.7366], ["O", 0.9994, 0.0914, 0.7796], ["O", 0.2784, 0.2074, 0.7365], ["Pr", 0.5152, 0.5623, 0.7088], ["O", 0.0364, 0.0477, 0.8999], ["Ga", 0.0812, 0.1327, 0.6269], ["O", 0.5396, 0.7191, 0.9547], ["Pr", 0.426, 0.4296, 0.5168], ["Pr", 0.0743, 0.3933, 0.5392], ["Pr", 0.897, 0.0925, 0.5341], ["Ga", 0.3996, 0.2633, 0.8649], ["Pr", 0.4041, 0.585, 0.9017], ["O", 0.3931, 0.3765, 0.9893], ["O", 0.8434, 0.4449, 0.8071], ["Ga", 0.2548, 0.9165, 0.5886], ["O", 0.0926, 0.6964, 0.6757], ["Pr", 0.9754, 0.2615, 0.8361], ["O", 0.8792, 0.8685, 0.9873], ["Ga", 0.5971, 0.1334, 0.4896], ["Pr", 0.2756, 0.4415, 0.6278], ["Pr", 0.2335, 0.8711, 0.686], ["Pr", 0.031, 0.6875, 0.6003], ["Pr", 0.0131, 0.5911, 0.8147], ["O", 0.7766, 0.0213, 0.6063], ["O", 0.3788, 0.4289, 0.8565], ["O", 0.6174, 0.7077, 0.6678], ["O", 0.6835, 0.2403, 0.457], ["Pr", 0.6063, 0.8285, 0.5062], ["O", 0.0318, 0.0008, 0.4686], ["O", 0.5148, 0.3389, 0.7343], ["O", 0.365, 0.7247, 0.7141], ["O", 0.502, 0.0173, 0.4599], ["Pr", 0.8087, 0.0263, 0.752], ["O", 0.379, 0.367, 0.434], ["Ga", 0.8541, 0.8418, 0.8386], ["O", 0.5587, 0.7078, 0.863], ["O", 0.3616, 0.8469, 0.6248], ["Pr", 0.9979, 0.7281, 0.4935], ["O", 0.0966, 0.3734, 0.789], ["O", 0.9658, 0.5293, 0.7265], ["O", 0.7534, 0.7016, 0.4643], ["O", 0.4209, 0.0081, 0.6991], ["O", 0.7143, 0.5635, 0.7416], ["O", 0.9386, 0.58, 0.539], ["O", 0.3315, 0.8054, 0.8898], ["O", 0.2976, 0.0362, 0.5515], ["Pr", 0.6438, 0.5534, 0.818], ["O", 0.4477, 0.5766, 0.7813], ["Ga", 0.4549, 0.8337, 0.8515], ["O", 0.1204, 0.2971, 0.885], ["Pr", 0.3119, 0.3879, 0.7826], ["O", 0.8142, 0.6781, 0.8402], ["O", 0.6202, 0.4922, 0.5432], ["O", 0.8555, 0.375, 0.426], ["O", 0.0715, 0.2374, 0.9633], ["O", 0.4046, 0.7956, 0.5118], ["Pr", 0.0537, 0.4647, 0.9251], ["Ga", 0.6507, 0.0891, 0.8394], ["Ga", 0.8372, 0.448, 0.7511], ["O", 0.0277, 0.843, 0.8297], ["O", 0.6991, 0.0216, 0.5125], ["O", 0.3466, 0.2014, 0.8166], ["O", 0.2402, 0.1818, 0.4598], ["O", 0.1825, 0.6363, 0.7692], ["O", 0.74, 0.5241, 0.9608], ["O", 0.3934, 0.8374, 0.8001], ["Ga", 0.8677, 0.0303, 0.9069], ["O", 0.2541, 0.5358, 0.9553], ["O", 0.0275, 0.7036, 0.9562], ["Pr", 0.55, 0.9217, 0.6475], ["O", 0.928, 0.8433, 0.7522], ["Pr", 0.7093, 0.3257, 0.915], ["O", 0.181, 0.7935, 0.5544], ["Pr", 0.3832, 0.0458, 0.7721], ["Pr", 0.7741, 0.467, 0.4967], ["O", 0.8906, 0.3705, 0.9889], ["O", 0.5637, 0.2155, 0.8726], ["O", 0.3097, 0.3166, 0.5693]]}, "structure_after_r2scan": {"lattice_angstrom": [[10.88, 0.0, 0.0], [0.0, 10.88, 0.0], [0.0, 0.0, 32.749]], "sites_fractional": [["Si", 0.9818, 0.9774, 0.4204], ["Si", 0.2736, 0.2605, 0.4189], ["Si", 0.9633, 0.4793, 0.4157], ["Si", 0.2517, 0.7728, 0.4135], ["Si", 0.4713, 0.9807, 0.4121], ["Si", 0.7504, 0.2714, 0.4134], ["Si", 0.4814, 0.4697, 0.4173], ["Si", 0.7724, 0.7602, 0.4172], ["Si", 0.1217, 0.3706, 0.3798], ["Si", 0.3743, 0.1297, 0.372], ["Si", 0.118, 0.8812, 0.3719], ["Si", 0.3691, 0.6192, 0.3789], ["Si", 0.6164, 0.3749, 0.3706], ["Si", 0.8716, 0.1228, 0.3792], ["Si", 0.6248, 0.8701, 0.3773], ["Si", 0.8703, 0.622, 0.3721], ["Si", 0.9995, 0.2468, 0.3352], ["Si", 0.2485, 0.0021, 0.3314], ["Si", 0.9974, 0.7491, 0.3316], ["Si", 0.2447, 0.4971, 0.3349], ["Si", 0.4989, 0.2478, 0.3299], ["Si", 0.749, 0.9992, 0.3345], ["Si", 0.4966, 0.7443, 0.3348], ["Si", 0.7454, 0.4994, 0.3309], ["Si", 0.125, 0.125, 0.2907], ["Si", 0.375, 0.375, 0.2907], ["Si", 0.125, 0.625, 0.2907], ["Si", 0.375, 0.875, 0.2907], ["Si", 0.625, 0.125, 0.2907], ["Si", 0.875, 0.375, 0.2907], ["Si", 0.625, 0.625, 0.2907], ["Si", 0.875, 0.875, 0.2907], ["Si", 0.0, 0.0, 0.2492], ["Si", 0.25, 0.25, 0.2492], ["Si", 0.0, 0.5, 0.2492], ["Si", 0.25, 0.75, 0.2492], ["Si", 0.5, 0.0, 0.2492], ["Si", 0.75, 0.25, 0.2492], ["Si", 0.5, 0.5, 0.2492], ["Si", 0.75, 0.75, 0.2492], ["Si", 0.125, 0.375, 0.2076], ["Si", 0.375, 0.125, 0.2076], ["Si", 0.125, 0.875, 0.2076], ["Si", 0.375, 0.625, 0.2076], ["Si", 0.625, 0.375, 0.2076], ["Si", 0.875, 0.125, 0.2076], ["Si", 0.625, 0.875, 0.2076], ["Si", 0.875, 0.625, 0.2076], ["Si", 0.0, 0.25, 0.1661], ["Si", 0.25, 0.0, 0.1661], ["Si", 0.0, 0.75, 0.1661], ["Si", 0.25, 0.5, 0.1661], ["Si", 0.5, 0.25, 0.1661], ["Si", 0.75, 0.0, 0.1661], ["Si", 0.5, 0.75, 0.1661], ["Si", 0.75, 0.5, 0.1661], ["Si", 0.125, 0.125, 0.1246], ["Si", 0.375, 0.375, 0.1246], ["Si", 0.125, 0.625, 0.1246], ["Si", 0.375, 0.875, 0.1246], ["Si", 0.625, 0.125, 0.1246], ["Si", 0.875, 0.375, 0.1246], ["Si", 0.625, 0.625, 0.1246], ["Si", 0.875, 0.875, 0.1246], ["Si", 0.0057, 0.9966, 0.0822], ["Si", 0.2506, 0.2489, 0.083], ["Si", 0.0033, 0.502, 0.0835], ["Si", 0.2513, 0.7466, 0.082], ["Si", 0.502, 0.0001, 0.0814], ["Si", 0.7536, 0.2449, 0.0831], ["Si", 0.504, 0.5012, 0.0822], ["Si", 0.7482, 0.7512, 0.0817], ["Si", 0.1345, 0.3837, 0.0423], ["Si", 0.3719, 0.1234, 0.0402], ["Si", 0.1248, 0.8665, 0.0389], ["Si", 0.3813, 0.6283, 0.0392], ["Si", 0.6318, 0.372, 0.0421], ["Si", 0.8838, 0.124, 0.0407], ["Si", 0.6303, 0.8802, 0.0372], ["Si", 0.8775, 0.6248, 0.0419], ["Si", 0.9961, 0.2718, 0.0035], ["Si", 0.2667, 0.9754, 0.9986], ["Si", 0.9782, 0.7611, 0.9972], ["Si", 0.2821, 0.4808, 0.998], ["Si", 0.4862, 0.2688, 0.002], ["Si", 0.7837, 0.9853, 0.9967], ["Si", 0.4861, 0.7715, 0.9964], ["Si", 0.7806, 0.4752, 0.002], ["O", 0.8351, 0.7545, 0.6239], ["O", 0.8731, 0.3164, 0.5172], ["O", 0.3515, 0.5968, 0.5747], ["O", 0.9816, 0.5434, 0.4596], ["O", 0.8907, 0.8686, 0.5445], ["O", 0.3583, 0.8821, 0.4219], ["Ga", 0.7832, 0.8745, 0.5881], ["O", 0.2246, 0.5443, 0.5081], ["O", 0.8288, 0.8623, 0.892], ["O", 0.1853, 0.2413, 0.6508], ["Ga", 0.028, 0.929, 0.7763], ["O", 0.1737, 0.9362, 0.75], ["O", 0.6198, 0.8324, 0.5778], ["O", 0.5508, 0.5072, 0.4589], ["O", 0.4584, 0.4743, 0.6461], ["O", 0.2254, 0.0179, 0.953], ["O", 0.1814, 0.7725, 0.4574], ["Pr", 0.4468, 0.0484, 0.9263], ["O", 0.7222, 0.9534, 0.8125], ["Ga", 0.7916, 0.0897, 0.6563], ["O", 0.6043, 0.1389, 0.7789], ["O", 0.5038, 0.9836, 0.8608], ["O", 0.1296, 0.975, 0.6222], ["O", 0.7534, 0.9413, 0.6836], ["Pr", 0.7049, 0.6773, 0.9099], ["O", 0.7971, 0.2906, 0.7349], ["O", 0.7757, 0.1391, 0.869], ["Ga", 0.1359, 0.1569, 0.9167], ["O", 0.8672, 0.4032, 0.8852], ["Pr", 0.8108, 0.7321, 0.6943], ["O", 0.4866, 0.2285, 0.5228], ["Ga", 0.1057, 0.5917, 0.7133], ["O", 0.5972, 0.4979, 0.8865], ["O", 0.7538, 0.0472, 0.952], ["Pr", 0.0635, 0.2728, 0.7166], ["Pr", 0.5406, 0.6325, 0.6018], ["O", 0.1979, 0.4544, 0.7018], ["O", 0.9488, 0.1466, 0.6656], ["O", 0.0792, 0.6094, 0.8726], ["O", 0.388, 0.8864, 0.9847], ["Pr", 0.3937, 0.2215, 0.6768], ["O", 0.3045, 0.1794, 0.9036], ["Pr", 0.0946, 0.8157, 0.8954], ["O", 0.5442, 0.2127, 0.9603], ["O", 0.4521, 0.1249, 0.6151], ["O", 0.0318, 0.1951, 0.5732], ["Pr", 0.2547, 0.9783, 0.4843], ["O", 0.6475, 0.1552, 0.6851], ["Ga", 0.3158, 0.7087, 0.7676], ["Ga", 0.386, 0.1784, 0.5672], ["Ga", 0.2836, 0.6874, 0.5311], ["O", 0.0721, 0.5009, 0.5985], ["O", 0.8868, 0.858, 0.4277], ["Ga", 0.6302, 0.2517, 0.7336], ["O", 0.9707, 0.095, 0.7775], ["O", 0.2546, 0.2136, 0.7343], ["Pr", 0.4975, 0.5718, 0.7068], ["O", 0.0203, 0.0347, 0.9018], ["Ga", 0.0742, 0.14, 0.6233], ["O", 0.5294, 0.7186, 0.9521], ["Pr", 0.4185, 0.442, 0.5176], ["Pr", 0.0606, 0.408, 0.5362], ["Pr", 0.8845, 0.1067, 0.5326], ["Ga", 0.3792, 0.2659, 0.8616], ["Pr", 0.3874, 0.5854, 0.8995], ["O", 0.3888, 0.3771, 0.9882], ["O", 0.8177, 0.4437, 0.8035], ["Ga", 0.2515, 0.92, 0.5861], ["O", 0.078, 0.7055, 0.6721], ["Pr", 0.9462, 0.267, 0.8316], ["O", 0.8761, 0.8693, 0.986], ["Ga", 0.5859, 0.1417, 0.4891], ["Pr", 0.2527, 0.4473, 0.6253], ["Pr", 0.2212, 0.8735, 0.6828], ["Pr", 0.0164, 0.6988, 0.5966], ["Pr", 0.9867, 0.5931, 0.8108], ["O", 0.7782, 0.0416, 0.6024], ["O", 0.3558, 0.4313, 0.8528], ["O", 0.6001, 0.7221, 0.6675], ["O", 0.6765, 0.2401, 0.4552], ["Pr", 0.6001, 0.8367, 0.5073], ["O", 0.0268, 0.0007, 0.4677], ["O", 0.4952, 0.3474, 0.7303], ["O", 0.3423, 0.7245, 0.7123], ["O", 0.4919, 0.0215, 0.4605], ["Pr", 0.7832, 0.0334, 0.7492], ["O", 0.3755, 0.3676, 0.4335], ["Ga", 0.8272, 0.8429, 0.8349], ["O", 0.538, 0.7091, 0.86], ["O", 0.3574, 0.8462, 0.6222], ["Pr", 0.984, 0.746, 0.4911], ["O", 0.071, 0.3805, 0.7853], ["O", 0.9412, 0.5416, 0.7231], ["O", 0.745, 0.7136, 0.4642], ["O", 0.4029, 0.016, 0.6981], ["O", 0.6922, 0.5723, 0.7398], ["O", 0.9259, 0.5949, 0.5367], ["O", 0.3066, 0.7922, 0.8854], ["O", 0.2973, 0.0401, 0.5497], ["Pr", 0.6193, 0.5541, 0.8154], ["O", 0.4235, 0.5774, 0.7787], ["Ga", 0.4321, 0.8341, 0.849], ["O", 0.0932, 0.2869, 0.8809], ["Pr", 0.2876, 0.3913, 0.78], ["O", 0.7886, 0.6786, 0.8358], ["O", 0.6035, 0.5328, 0.5428], ["O", 0.8475, 0.3826, 0.4266], ["O", 0.0674, 0.2411, 0.9615], ["O", 0.3962, 0.7983, 0.5106], ["Pr", 0.0376, 0.4563, 0.921], ["Ga", 0.6283, 0.0893, 0.837], ["Ga", 0.8144, 0.4552, 0.7475], ["O", 0.0016, 0.8428, 0.8262], ["O", 0.6881, 0.0303, 0.512], ["O", 0.3287, 0.2054, 0.8131], ["O", 0.2351, 0.1803, 0.4578], ["O", 0.1577, 0.6407, 0.7666], ["O", 0.7326, 0.5196, 0.958], ["O", 0.3702, 0.8413, 0.7972], ["Ga", 0.8502, 0.0265, 0.9049], ["O", 0.2409, 0.5263, 0.9528], ["O", 0.0179, 0.703, 0.9537], ["Pr", 0.541, 0.9422, 0.647], ["O", 0.8977, 0.8469, 0.7501], ["Pr", 0.6902, 0.3251, 0.9117], ["O", 0.1656, 0.8039, 0.5502], ["Pr", 0.354, 0.0475, 0.769], ["Pr", 0.7625, 0.4865, 0.4974], ["O", 0.8901, 0.3741, 0.9871], ["O", 0.5447, 0.2177, 0.8694], ["O", 0.2981, 0.3248, 0.5673]]}, "definitions": "The barrier for holes is the channel's valence edge less the insulator's, and that for electrons is the insulator's conduction edge less the channel's. By our own rule, the glass's valence edge passes over one filled level for every 20 anions, which in oxides usually puts it 0.2 to 0.7 eV under the highest, and with nitrogen can put it further. Its conduction edge passes over up to as many empty levels that are spread over fewer than ten atoms.", "run_times": ["r²SCAN and HSE06 on the channel's crystal in our DFT code (8 atoms): 26 s on 16 vCPUs (Intel Xeon).", "melt, quench and vibrations of the glass with PET-MAD, 6 runs (100 atoms): 980 to 1,874 s each on 4 vCPUs (AMD EPYC, Intel Xeon).", "r²SCAN relaxation of the glass in our DFT code, 6 runs (100 atoms): 246 to 1,194 s each on 16 vCPUs (Intel Xeon).", "levels of the glass in our DFT code, once with HSE06 and twice with dielectric-dependent PBE0, 6 runs (100 atoms): 304 to 681 s each on 16 vCPUs (AMD EPYC, Intel Xeon).", "melt and quench of the insulator on the channel with PET-MAD, 10 runs (219 atoms): 520 to 1,505 s each on 16 vCPUs (AMD EPYC, Intel Xeon).", "r²SCAN relaxation of the stack in our DFT code, 10 runs (219 atoms): 236 to 519 s each on 16 vCPUs (Intel Xeon)."]}